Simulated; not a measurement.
{"defect": "N in place of O", "place": "2.4 Å into the amorphous Al₂SiO₅ from interface 2, the N face, (000-1), of GaN under Al₂SiO₅", "stack": "Al₂SiO₅ on GaN(0001)", "series": ["N on the O site of amorphous Al₂SiO₅ in a stack of Al₂SiO₅ on GaN(0001), by its depth at interface 2, the N face, (000-1), of GaN under Al₂SiO₅"], "model": "The clean cell has 275 atoms and is 11.5 × 11.5 Å in the plane. It repeats 13 Å of GaN and 11 Å of amorphous Al₂SiO₅, with no vacuum. The cell is a periodic stack of 13 Å of GaN(0001), at its own r²SCAN lattice in the plane, and 11 Å of amorphous Al₂SiO₅, of about 2.8 g/cm³. The channel's two faces have 14 Ga–O, 7 N–Al, 5 N–Si, 3 N–H and 1 Ga–H bonds. The film has just enough oxygen to close every shell. The learned potentials NEP89 and PET-MAD melted the film and cooled it over about 110 ps, with restraints that kept the faces' chosen bonds, the layers and a small dipole, and kept it from crystallising. It was chosen from several such quenches for a clean gap and a weak field in the channel, in r²SCAN. r²SCAN made and undid 12 defects in it, to let it settle, and relaxed its atoms and its period. A real interface has many local structures, and this is only one model.", "method": "Plane-wave PAW DFT in our DFT code, with waves that fade out about a cutoff of 510 eV and end at 561, the one k-point (¼, ¼, ¼) and 0.01 eV of Gaussian smearing. The meta-GGA r²SCAN and the screened hybrid HSE06 each relaxed all the atoms, at a fixed lattice. The learned potential PET-MAD, which knows no charge, relaxed 50 starts near this site and proposed 17 forms. Rough neutral single points, and then the relaxed states' orbitals, suggested which charges could be stable with the Fermi level between about -0.9 and 4.8 eV on HSE06's scale below. No charge past ±4 was tried, nor past ±2 in a cell that differs from the clean one only by an O atom or an added H. This case is an exception, as its search went on to +5. r²SCAN relaxed the likeliest forms, and some that were built by rule, with the charge +5, +3, +2, +1, 0 or −1. In each charge that it held, it also relaxed any new form among the lowest two that another learned potential found from those forms and 32 or more distortions. That search had two rounds, whose starts and forms are counted together, repeats included. The second had more and other distortions, and handed up to twice as many forms to r²SCAN. There were also starts with the guest bonded to nearby O atoms, as nitrite, sulfite or selenite, and with any H of its own as a proton beside it. HSE06 relaxed the lowest of them and further starts, with the charge +5, +3, +2, +1, 0 or −1. Each charge's lowest state was then solved again, in every functional, with a free spin and a search for lower electronic states. A charge counts only if it stays at the defect. Its periodic images are removed by this study's own solution of Komsa and Pasquarello's model, with a Gaussian charge and a fitted dipole between layers of calculated permittivity, lined up at the far atoms. As a check, HSE06 relaxed each state again in a cell of twice the area, without that search. A layer's band edges are calculated apart, in the same functional on a k-mesh, and lined up by the potential at its inner atoms. They are the bulk material's, and lack a thin layer's confinement, though a monolayer's are those of the lone sheet. A crystal's have r²SCAN's shift from spin–orbit coupling, which nothing else has, and a glass's lie in the tails of its bands. No energy has vibrations or temperature.", "known_errors": "Against 10 measured levels of dangling bonds at Si and SiC under SiO₂, HSE06 was 0.58 eV off on average (28% of the gap). That failed our check, as it did no better between like cases than predicting no change. On Si its +1/0 levels were on average 0.31 eV too low (28%), and its 0/−1 levels 0.13 eV too high (12%). On SiC those of a C adatom over a second-layer C, which may not be the measured centre, were 2.01 eV too high (62%). On the hollow site, which was tried afterwards, its +1/0 level was 0.43 eV too low (13%), and its 0/−1 level 0.92 eV too high (28%). Against 46 measured levels of main-group defects in bulk crystals, placed in the middle of such stacks' channels, HSE06 gave a value for 43, and was 0.13 eV off on average (7% of the gap). That missed our marks, but beat predicting no change between like cases. Against 24 measured levels of transition metals placed likewise, HSE06 was 0.18 eV off on average (13% of the gap). That passed our check. Against 9 measured levels in insulators, which are less surely assigned, HSE06 gave a value for 7, and was 0.54 eV off on average (8% of the insulator's calculated gap), mostly too low. That missed our marks, but beat predicting no change between like cases. Against 36 measured valence offsets at insulators, HSE06 was 0.73 eV off on average (36% of their size), mostly too low. That missed our marks, but beat predicting no change between like cases. HSE06's isotropic hyperfine couplings were a median of 22% from 9 measured ones. That missed our marks, but beat predicting no change between like cases. A 4×4 k-mesh moved r²SCAN's formation energies of seven defects by up to 0.03 eV (about 1%) in a stack on Si that is 12 Å wide, and a Si vacancy's by 0.18 eV (about 5%) in one of 11 Å. The search for forms had one round unless the method says two, and it can miss a lower one, above all in a glass. After one round, a harder search put some charge over 0.1 eV lower in r²SCAN in 18 of 70 random defects, by 0.55 eV on average (19% of those formation energies) and up to 1.3. After two, a third round did so in 8 of 50 others, by 0.47 eV on average (23% of those formation energies) and up to 1.0. A state with fewer than two unpaired electrons had our DFT code's light search for lower electronic states, and its standard one lowered none of 180 such states. In 139 defects, VASP's r²SCAN levels on the same structures differed by 0.02 eV on average (0.8% of the first layer's HSE06 gap).", "notes": ["In HSE06 these atoms have left their sites in the clean stack, by up to 1.7 Å: in charge −1, N276 and O273. The energies and levels of such a charge include that rearrangement.", "The starts as nitrite, in charge +5, lay too high to count or didn't keep that charge at the defect, in HSE06 too.", "In a cell of twice the area, charge −1 relaxed to other bonds, which is part of its change there.", "The defect may have further levels in its own layer's wider gap, since a charge whose orbital lies in the bands of GaN can't be kept on it here.", "A level within about 1 eV of an edge of amorphous Al₂SiO₅ may be that of a carrier which the glass traps by itself, beside the defect.", "At a level outside the gap of GaN, one of the two charges would in time give its carrier to those bands. It stays at the defect here, since this thin cell's gap is wider or its own atoms hold it."], "conventions": "Edges, levels and orbitals count from each functional's own valence edge of GaN, where that layer comes nearest to the defect. A formation energy has the Fermi level there, and exchanges atoms with N₂ molecules and O₂ molecules. Atoms keep their numbers in the clean stack. The near atoms' places count from the defect's centre, with z across the layers. Each is at its periodic image nearest that, so a bond may cross the cell's edge. An IAO charge is an atom's charge in our DFT code's intrinsic atomic orbitals. A distortion includes any shift of whole layers against each other, which so small a cell can exaggerate.", "the_site_in_the_clean_stack_in_HSE06": {"atoms": [{"atom": "O180", "bonds_angstrom": ["Si 1.605", "Al 1.681"], "bond_angles_degrees": [154.1], "iao_charge": -0.92}]}, "band_edges_eV": {"HSE06": {"GaN": {"valence": 0.0, "conduction": 3.21}, "amorphous Al₂SiO₅": {"valence": -0.91, "conduction": 4.8}}, "HISS": {"GaN": {"valence": 0.0, "conduction": 4.06}, "amorphous Al₂SiO₅": {"valence": -1.16, "conduction": 5.6}}, "TASK": {"GaN": {"valence": 0.0, "conduction": 3.11}, "amorphous Al₂SiO₅": {"valence": -0.73, "conduction": 5.79}}, "r²SCAN": {"GaN": {"valence": 0.0, "conduction": 2.36}, "amorphous Al₂SiO₅": {"valence": -0.67, "conduction": 3.95}}, "G₀W₀ from HSE06, in the bulk crystal, on HSE06's scale, with no like correction to the defect's levels": {"known_error": "G₀W₀'s edges aren't shown to be better than the hybrids'. It has no vertex terms or vibrations, its gap of Si is 1.41 eV, or 26% over the 1.12 measured at room temperature, and a start from r²SCAN made seven crystals' gaps 6 to 15% narrower.", "GaN": {"valence": -0.8, "conduction": 3.11}}}, "lowest held charges as the Fermi level rises through the gap of GaN": {"HSE06": ["+2", "+1", "0", "−1"], "HISS": ["+2", "+1", "0", "−1"], "TASK": ["+1", "0", "−1"], "r²SCAN": ["+1", "0", "−1"]}, "charge_transition_levels": [{"charges": "+3/+2", "eV": {"HSE06": -0.7, "HISS": -0.56, "TASK": -1.53}, "against GaN": {"under the valence edge": ["HSE06", "HISS", "TASK"]}, "in_HSE06": {"both_charges_can_be_the_lowest": true, "mass_weighted_distortion_angstrom_root_u": 6.3, "note": "The two charges differ in their bonds, so the distortion and any relaxation energy include that rebonding, which may have a barrier.", "from the edges of GaN, eV": {"over_valence": -0.7, "under_conduction": 3.91}, "from the edges of amorphous Al₂SiO₅, eV": {"over_valence": 0.22, "under_conduction": 5.5}, "eV in a cell of twice the area": -0.6}}, {"charges": "+2/+1", "eV": {"HSE06": 0.27, "HISS": 0.59, "TASK": -0.35, "r²SCAN": -0.28}, "against GaN": {"in the gap": ["HSE06", "HISS"], "under the valence edge": ["TASK", "r²SCAN"]}, "in_HSE06": {"both_charges_can_be_the_lowest": true, "mass_weighted_distortion_angstrom_root_u": 3.1, "from the edges of GaN, eV": {"over_valence": 0.27, "under_conduction": 2.94}, "from the edges of amorphous Al₂SiO₅, eV": {"over_valence": 1.18, "under_conduction": 4.54}, "at the fixed atoms of charge +2": {"vertical_level_eV": 1.8, "relaxation_energy_eV": 1.53}, "eV in a cell of twice the area": 0.25}}, {"charges": "+1/0", "eV": {"HSE06": 1.7, "HISS": 1.8, "TASK": 0.96, "r²SCAN": 0.92}, "against GaN": {"in the gap": ["HSE06", "HISS", "TASK", "r²SCAN"]}, "in_HSE06": {"both_charges_can_be_the_lowest": true, "mass_weighted_distortion_angstrom_root_u": 4.2, "note": "The two charges differ in their bonds, so the distortion and any relaxation energy include that rebonding, which may have a barrier.", "from the edges of GaN, eV": {"over_valence": 1.7, "under_conduction": 1.51}, "from the edges of amorphous Al₂SiO₅, eV": {"over_valence": 2.61, "under_conduction": 3.11}, "at the fixed atoms of charge 0": {"vertical_level_eV": -0.05, "relaxation_energy_eV": 1.75}, "eV in a cell of twice the area": 1.7}}, {"charges": "0/−1", "eV": {"HSE06": 2.29, "HISS": 2.78, "TASK": 1.91, "r²SCAN": 1.85}, "against GaN": {"in the gap": ["HSE06", "HISS", "TASK", "r²SCAN"]}, "in_HSE06": {"both_charges_can_be_the_lowest": true, "mass_weighted_distortion_angstrom_root_u": 15.5, "note": "The two charges differ in their bonds, so the distortion and any relaxation energy include that rebonding, which may have a barrier.", "from the edges of GaN, eV": {"over_valence": 2.29, "under_conduction": 0.92}, "from the edges of amorphous Al₂SiO₅, eV": {"over_valence": 3.2, "under_conduction": 2.51}, "at the fixed atoms of charge 0": {"vertical_level_eV": 4.07, "relaxation_energy_eV": 1.78}, "at the fixed atoms of charge −1": {"vertical_level_eV": 0.01, "relaxation_energy_eV": 2.28}, "eV in a cell of twice the area": 2.21}}], "U = E(q+1) + E(q−1) − 2E(q), in eV, by q": {"+2": {"HSE06": 0.96, "HISS": 1.15, "TASK": 1.18}, "+1": {"HSE06": 1.43, "HISS": 1.21, "TASK": 1.31, "r²SCAN": 1.2}, "0": {"HSE06": 0.59, "HISS": 0.98, "TASK": 0.95, "r²SCAN": 0.93}}, "charge_states": [{"charge": "+3", "formation_energy_eV": {"HSE06": 3.96, "HISS": 3.48}, "in_HSE06": {"net_spin_moment_mu_B": 0, "atoms": [{"atom": "N276", "bonds_angstrom": {"O204": 1.411, "O273": 1.458, "Si269": 1.841, "Al176": 2.122}, "bond_angles_degrees": [66.4, 101.1, 111.3, 115.5, 117.0, 130.3], "iao_charge": -0.14}, {"atom": "Al174", "bonds_angstrom": {"O270": 1.644, "O266": 1.779, "O171": 1.89, "O250": 1.975}, "bond_angles_degrees": [82.7, 89.2, 111.4, 116.6, 119.9, 125.9], "iao_charge": 1.38, "iao_charge_in_the_clean_stack": 1.35}, {"atom": "O211", "bonds_angstrom": {"Si215": 1.624, "Al261": 1.746}, "bond_angles_degrees": [121.0], "iao_charge": -0.9, "iao_charge_in_the_clean_stack": -0.88}, {"atom": "Al177", "bonds_angstrom": {"O264": 1.725, "O242": 1.773, "O190": 1.882, "N8": 1.951}, "bond_angles_degrees": [95.7, 95.7, 96.9, 98.8, 131.4, 146.6], "iao_charge": 1.28, "iao_charge_in_the_clean_stack": 1.27}, {"atom": "O273", "bonds_angstrom": {"N276": 1.458, "Si269": 1.834, "Al220": 1.951}, "bond_angles_degrees": [66.9, 102.3, 140.1], "iao_charge": -0.52, "iao_charge_in_the_clean_stack": -0.89}, {"atom": "Al178", "bonds_angstrom": {"O219": 1.754, "O218": 1.846, "O216": 1.855, "O185": 1.893}, "bond_angles_degrees": [88.9, 99.9, 99.9, 116.2, 116.5, 134.1], "iao_charge": 1.38, "iao_charge_in_the_clean_stack": 1.35}, {"atom": "O241", "bonds_angstrom": {"Si209": 1.622, "Al176": 1.722}, "bond_angles_degrees": [121.0], "iao_charge": -0.9, "iao_charge_in_the_clean_stack": -0.88}, {"atom": "O204", "bonds_angstrom": {"N276": 1.411, "Si221": 1.717}, "bond_angles_degrees": [120.0], "iao_charge": -0.49, "iao_charge_in_the_clean_stack": -0.92}], "new_bonds_angstrom": {"Al176–N276": 2.12, "O191–Si205": 2.01, "O204–N276": 1.41, "Al206–O249": 2.19, "O217–Al222": 2.2, "Al231–O256": 2.07, "Si269–N276": 1.84, "O273–N276": 1.46}, "broken_bonds_angstrom": {"Al174–O211": 2.55, "Al177–O273": 2.61, "Al178–O241": 2.52, "O204–Al220": 2.31, "O219–Al222": 2.76}, "largest_move_of_a_host_atom_angstrom": {"within 5 Å": 0.56, "beyond": 0.47}, "included_correction_for_periodic_images_eV": 1.22, "near_atoms_angstrom": {"N276": [0.59, 0.46, 0.36], "Si269": [0.12, -0.8, 1.61], "Al176": [0.61, 0.36, -1.76], "O273": [1.73, -0.14, 1.03], "O204": [0.69, 1.8, 0.81], "O239": [-1.6, -0.96, 1.3], "O210": [0.32, -2.3, 1.05], "O268": [-1.86, 1.57, 1.26], "O218": [-0.38, -0.86, -2.58], "O187": [0.13, 2.04, -1.94], "Si221": [-0.62, 2.52, 1.65], "O241": [2.08, -0.36, -2.3], "Si262": [-2.65, 0.25, 1.76], "N4": [0.32, -0.59, 3.3], "O236": [3.14, 1.26, -0.67], "Al220": [2.91, 1.39, 1.32], "Al231": [-1.62, -2.95, 1.32], "Si209": [3.46, -0.18, -1.47], "O190": [3.44, -1.57, -0.47], "Al178": [0.66, -2.24, -3.21], "Al177": [3.99, -1.41, 1.32], "O216": [2.01, -3.28, -2.47], "O242": [4.42, 0.31, 1.22], "O219": [-0.45, -3.58, -3.0], "Al261": [-1.92, -3.82, -2.22], "N8": [3.45, -1.4, 3.2], "O185": [0.94, -1.65, -4.99], "O211": [-3.39, -3.52, -3.1], "Si215": [-3.55, -2.22, -4.06], "O264": [4.96, -2.84, 1.33], "O171": [-4.47, 4.0, -1.95], "O250": [-2.66, 5.79, -2.2], "Al174": [-4.36, 5.46, -3.15], "O270": [-4.09, 5.09, -4.73], "O266": [-5.53, -5.49, -2.62]}}, "change of HSE06's formation energy in a cell of twice the area, eV": -0.09}, {"charge": "+2", "formation_energy_eV": {"HSE06": 3.27, "HISS": 2.92, "r²SCAN": 4.52}, "in_HSE06": {"net_spin_moment_mu_B": 1, "atoms": [{"atom": "N276", "bonds_angstrom": {"O204": 1.387, "Si269": 1.84, "Al176": 2.019}, "bond_angles_degrees": [107.3, 114.0, 132.4], "iao_charge": -0.26}, {"atom": "O204", "bonds_angstrom": {"N276": 1.387, "Si221": 1.736}, "bond_angles_degrees": [114.8], "iao_charge": -0.46, "iao_charge_in_the_clean_stack": -0.92}, {"atom": "Al220", "bonds_angstrom": {"O186": 1.797, "O242": 1.836, "O273": 1.847, "N9": 1.986, "O236": 2.062}, "iao_charge": 1.24, "iao_charge_in_the_clean_stack": 1.25}, {"atom": "O219", "bonds_angstrom": {"Al261": 1.683, "Al178": 1.769}, "bond_angles_degrees": [134.7], "iao_charge": -0.92, "iao_charge_in_the_clean_stack": -0.91}, {"atom": "Al222", "bonds_angstrom": {"O263": 1.775, "O248": 1.814, "O267": 1.821, "O216": 1.856}, "bond_angles_degrees": [91.5, 99.0, 100.2, 104.6, 113.6, 143.1], "iao_charge": 1.37, "iao_charge_in_the_clean_stack": 1.36}], "new_bonds_angstrom": {"Al176–N276": 2.02, "O204–N276": 1.39, "Al231–O256": 2.16, "Si269–N276": 1.84}, "broken_bonds_angstrom": {"O204–Al220": 2.34, "O219–Al222": 2.62}, "largest_move_of_a_host_atom_angstrom": {"within 5 Å": 0.63, "beyond": 0.24}, "hirshfeld_spins": {"N276": 0.69}, "hyperfine_couplings_MHz": [{"atom": "N276", "isotope": "N-14", "isotropic": 42.4, "principal_values": [-1.5, 0.4, 128.2]}, {"atom": "O273", "isotope": "O-17", "isotropic": -24.2, "principal_values": [-55.1, -9.0, -8.4]}, {"atom": "O204", "isotope": "O-17", "isotropic": -9.2, "principal_values": [-42.5, 5.4, 9.5]}, {"atom": "Si221", "isotope": "Si-29", "isotropic": -33.2, "principal_values": [-40.0, -30.0, -29.7]}], "localised_orbitals": [{"eV": 1.21, "spin": "down", "filling": 0.0, "share_on_the_near_atoms": 0.96, "largest_shares": {"N276": 0.66}}], "included_correction_for_periodic_images_eV": 0.54, "near_atoms_angstrom": {"N276": [0.26, 0.48, 0.22], "Si269": [0.39, -0.78, 1.56], "Al176": [0.51, 0.37, -1.78], "O204": [0.62, 1.7, 0.78], "O239": [-1.55, -0.98, 1.3], "O273": [2.04, -0.42, 1.34], "O210": [0.37, -2.33, 1.04], "O218": [-0.48, -0.84, -2.61], "O268": [-1.92, 1.59, 1.29], "O187": [0.09, 2.07, -1.99], "Si221": [-0.64, 2.5, 1.65], "O241": [1.96, -0.4, -2.37], "Si262": [-2.61, 0.19, 1.75], "O236": [3.03, 1.2, -0.73], "Al220": [2.85, 1.24, 1.33], "N4": [0.35, -0.6, 3.31], "Al231": [-1.56, -2.88, 1.32], "Al178": [0.72, -2.12, -3.18], "N9": [2.62, 1.61, 3.26], "O186": [3.3, 2.94, 0.97], "O216": [2.01, -3.24, -2.45], "O242": [4.42, 0.29, 1.21], "O219": [-0.39, -3.5, -3.07], "Al261": [-1.84, -3.78, -2.28], "O263": [0.36, 5.47, -2.8], "Al222": [1.86, -4.76, -3.5], "O267": [2.19, -3.81, -5.02], "O248": [3.46, -5.61, -3.3]}}, "change of HSE06's formation energy in a cell of twice the area, eV": 0.01}, {"charge": "+1", "formation_energy_eV": {"HSE06": 3.53, "HISS": 3.51, "r²SCAN": 4.24}, "in_HSE06": {"net_spin_moment_mu_B": 0, "atoms": [{"atom": "N276", "bonds_angstrom": {"O204": 1.503, "Si269": 1.744, "Al176": 1.871}, "bond_angles_degrees": [99.1, 113.2, 130.8], "iao_charge": -0.66}], "new_bonds_angstrom": {"Al176–N276": 1.87, "O204–N276": 1.5, "Si269–N276": 1.74}, "largest_move_of_a_host_atom_angstrom": {"within 5 Å": 0.52, "beyond": 0.16}, "localised_orbitals": [{"eV": -0.47, "spin": "both", "filling": 1.0, "share_on_the_near_atoms": 0.77, "largest_shares": {"N276": 0.5, "O273": 0.08}}], "included_correction_for_periodic_images_eV": 0.14, "near_atoms_angstrom": {"N276": [0.15, 0.41, 0.24], "Al176": [0.46, 0.35, -1.6], "Si269": [0.49, -0.75, 1.49], "O204": [0.72, 1.64, 0.89], "O239": [-1.71, -1.06, 1.28], "O210": [0.35, -2.32, 1.06], "O273": [2.12, -0.47, 1.41], "O218": [-0.5, -0.83, -2.57], "O187": [0.08, 2.05, -1.98], "O268": [-1.94, 1.62, 1.34], "Si221": [-0.59, 2.46, 1.63], "O241": [1.91, -0.45, -2.33], "Si262": [-2.63, 0.19, 1.72], "Al220": [2.76, 1.25, 1.31], "O236": [3.0, 1.21, -0.75], "N4": [0.36, -0.61, 3.28], "Al231": [-1.55, -2.86, 1.36]}}, "change of HSE06's formation energy in a cell of twice the area, eV": 0.0, "higher_forms_without_the_electronic_search": {"HSE06": [{"eV_higher": 0.53, "net_spin_moment_mu_B": 2, "new_bonds_angstrom": {"Al176–N276": 1.89, "Si269–N276": 1.79}, "broken_bonds_angstrom": {"O219–Al222": 2.58}}], "r²SCAN": [{"eV_higher": 0.22, "net_spin_moment_mu_B": 0, "new_bonds_angstrom": {"Al176–O236": 1.84, "Al176–N276": 1.84, "O204–N276": 1.56, "O217–Al271": 2.09, "O218–Al261": 1.83, "Al231–O256": 2.04, "Si269–N276": 1.76}, "broken_bonds_angstrom": {"Al174–O211": 3.17, "Al176–O218": 2.97, "O250–Al261": 3.19, "O254–Al271": 3.43}}, {"eV_higher": 0.34, "net_spin_moment_mu_B": 2, "new_bonds_angstrom": {"Al176–N276": 1.87, "Si269–N276": 1.77}, "broken_bonds_angstrom": {"O219–Al222": 2.5}}, {"eV_higher": 0.67, "net_spin_moment_mu_B": 0, "new_bonds_angstrom": {"Al176–N276": 1.91, "O239–N276": 1.54, "Si269–N276": 1.71}}]}}, {"charge": "0", "formation_energy_eV": {"HSE06": 5.23, "HISS": 5.32, "r²SCAN": 5.16}, "in_HSE06": {"net_spin_moment_mu_B": 1, "atoms": [{"atom": "N276", "bonds_angstrom": {"Si269": 1.688, "Al176": 1.781}, "bond_angles_degrees": [143.1], "iao_charge": -0.79}], "new_bonds_angstrom": {"Al176–N276": 1.78, "Si269–N276": 1.69}, "largest_move_of_a_host_atom_angstrom": {"within 5 Å": 0.14, "beyond": 0.03}, "hirshfeld_spins": {"N276": 0.74}, "hyperfine_couplings_MHz": [{"atom": "N276", "isotope": "N-14", "isotropic": 25.1, "principal_values": [-15.5, -14.1, 105.0]}, {"atom": "O204", "isotope": "O-17", "isotropic": -34.6, "principal_values": [-57.9, -23.1, -22.9]}, {"atom": "Si269", "isotope": "Si-29", "isotropic": 46.1, "principal_values": [43.3, 45.7, 49.3]}, {"atom": "Al176", "isotope": "Al-27", "isotropic": -36.0, "principal_values": [-40.0, -36.7, -31.3]}], "localised_orbitals": [{"eV": -0.3, "spin": "up", "filling": 1.0, "share_on_the_near_atoms": 0.44, "largest_shares": {"N276": 0.24, "O204": 0.1, "H165": 0.06, "N8": 0.04}}, {"eV": 0.07, "spin": "up", "filling": 1.0, "share_on_the_near_atoms": 0.91, "largest_shares": {"N276": 0.63}}, {"eV": 0.52, "spin": "down", "filling": 1.0, "share_on_the_near_atoms": 0.95, "largest_shares": {"N276": 0.67}}, {"eV": 3.75, "spin": "down", "filling": 0.0, "share_on_the_near_atoms": 0.94, "largest_shares": {"N276": 0.68}}], "included_correction_for_periodic_images_eV": 0.0, "near_atoms_angstrom": {"N276": [0.0, 0.0, 0.0], "Si269": [0.5, -0.73, 1.44], "Al176": [0.46, 0.25, -1.7], "O204": [0.94, 1.9, 1.23], "O239": [-1.79, -1.11, 1.32], "O273": [2.11, -0.42, 1.39], "O210": [0.34, -2.35, 1.2], "O268": [-1.8, 1.59, 1.38], "O187": [0.1, 1.98, -2.0], "O218": [-0.49, -0.91, -2.71], "Si221": [-0.46, 2.48, 1.69], "Si262": [-2.6, 0.22, 1.73], "O241": [1.94, -0.48, -2.44], "Al220": [2.65, 1.34, 1.41], "N4": [0.36, -0.58, 3.27], "O236": [3.01, 1.21, -0.85], "Al231": [-1.52, -2.86, 1.46]}}, "change of HSE06's formation energy in a cell of twice the area, eV": 0.0, "higher_forms_without_the_electronic_search": {"r²SCAN": [{"eV_higher": 0.12, "net_spin_moment_mu_B": 1, "new_bonds_angstrom": {"Al176–O236": 1.88, "Al176–N276": 1.77, "O218–Al261": 1.82, "Al231–O256": 2.08, "Si269–N276": 1.7}, "broken_bonds_angstrom": {"Al174–O211": 3.04, "Al176–O218": 3.05, "O250–Al261": 3.12}}, {"eV_higher": 0.99, "net_spin_moment_mu_B": 1, "new_bonds_angstrom": {"Al176–O236": 1.84, "Al176–N276": 1.85, "O191–Si205": 1.93, "O218–Al261": 1.84, "Al220–N276": 2.01, "Al229–O273": 1.98, "Al231–O256": 2.11, "Si269–N276": 1.69}, "broken_bonds_angstrom": {"Al174–O211": 2.92, "Al176–O218": 3.39, "Al220–O236": 2.66, "Al220–O273": 3.57, "O239–Si269": 3.12, "O250–Al261": 3.03}}]}}, {"charge": "−1", "formation_energy_eV": {"HSE06": 7.52, "HISS": 8.1, "r²SCAN": 7.01}, "in_HSE06": {"net_spin_moment_mu_B": 0, "atoms": [{"atom": "N276", "bonds_angstrom": {"Si269": 1.636, "Al176": 1.786, "Al220": 1.911}, "bond_angles_degrees": [106.1, 115.9, 137.8], "iao_charge": -1.15}, {"atom": "Al174", "bonds_angstrom": {"O270": 1.664, "O266": 1.809, "O250": 1.839, "O171": 1.872}, "bond_angles_degrees": [83.3, 90.1, 110.7, 112.3, 123.9, 131.9], "iao_charge": 1.39, "iao_charge_in_the_clean_stack": 1.35}, {"atom": "O211", "bonds_angstrom": {"Si215": 1.602, "Al261": 1.772}, "bond_angles_degrees": [115.8], "iao_charge": -0.91, "iao_charge_in_the_clean_stack": -0.88}, {"atom": "Al176", "bonds_angstrom": {"O187": 1.769, "N276": 1.786, "O236": 1.855, "O241": 1.863}, "bond_angles_degrees": [80.0, 94.2, 111.3, 115.2, 115.2, 126.4], "iao_charge": 1.34, "iao_charge_in_the_clean_stack": 1.39}, {"atom": "O218", "bonds_angstrom": {"Al246": 1.783, "Al178": 1.829, "Al261": 1.835}, "bond_angles_degrees": [95.1, 114.9, 127.2], "iao_charge": -0.92, "iao_charge_in_the_clean_stack": -0.92}, {"atom": "Al220", "bonds_angstrom": {"O204": 1.798, "O186": 1.81, "N276": 1.911, "N9": 1.913, "O242": 2.166}, "iao_charge": 1.2, "iao_charge_in_the_clean_stack": 1.25}, {"atom": "O273", "bonds_angstrom": {"Si269": 1.667, "Al177": 1.781, "Al229": 1.91}, "bond_angles_degrees": [96.7, 116.2, 147.1], "iao_charge": -0.9, "iao_charge_in_the_clean_stack": -0.89}, {"atom": "O239", "bonds_angstrom": {"Si262": 1.563, "Al231": 1.77}, "bond_angles_degrees": [152.2], "iao_charge": -0.95, "iao_charge_in_the_clean_stack": -0.89}], "new_bonds_angstrom": {"Al176–O236": 1.85, "Al176–N276": 1.79, "O191–Si205": 1.99, "O218–Al261": 1.83, "Al220–N276": 1.91, "Al229–O273": 1.91, "Al231–O256": 2.16, "Si269–N276": 1.64}, "broken_bonds_angstrom": {"Al174–O211": 2.94, "Al176–O218": 3.39, "Al220–O273": 3.66, "O239–Si269": 3.2, "O250–Al261": 3.05}, "largest_move_of_a_host_atom_angstrom": {"within 5 Å": 1.67, "beyond": 0.84}, "localised_orbitals": [{"eV": 0.5, "spin": "both", "filling": 1.0, "share_on_the_near_atoms": 0.92, "largest_shares": {"N276": 0.56, "O204": 0.15}}], "included_correction_for_periodic_images_eV": 0.12, "near_atoms_angstrom": {"N276": [1.37, 0.27, 0.64], "Al176": [1.26, 0.77, -1.07], "Si269": [0.91, -1.0, 1.56], "O268": [-1.44, 1.34, 1.27], "O210": [-0.02, -2.21, 1.04], "O187": [0.2, 2.04, -1.72], "O239": [-2.26, -1.15, 1.1], "O241": [1.84, -0.49, -2.31], "Si262": [-2.63, 0.27, 1.65], "Si221": [-0.49, 2.59, 1.71], "O218": [-0.79, -1.37, -2.73], "O204": [1.04, 2.67, 1.32], "Al220": [2.46, 1.58, 1.5], "O273": [2.19, -2.07, 1.49], "N4": [0.5, -0.63, 3.28], "O236": [3.04, 1.26, -1.19], "Al231": [-1.68, -2.81, 1.32], "Al178": [0.9, -1.97, -3.09], "Al261": [-1.49, -3.03, -2.41], "Al229": [1.15, -3.67, 1.57], "Al246": [-1.8, -0.31, -3.75], "Al177": [3.81, -1.34, 1.4], "O242": [4.25, 0.39, 1.24], "N9": [2.6, 1.68, 3.41], "O186": [3.47, 2.95, 0.88], "O211": [-3.03, -3.39, -3.21], "Si215": [-3.61, -2.22, -4.15], "O171": [-4.56, 3.89, -1.84], "O250": [-2.74, 5.5, -2.22], "Al174": [-4.35, 5.28, -3.07], "O270": [-4.17, 5.05, -4.71], "O266": [-5.57, -5.59, -2.68]}}, "change of HSE06's formation energy in a cell of twice the area, eV": -0.08, "higher_forms_without_the_electronic_search": {"r²SCAN": [{"eV_higher": 0.36, "net_spin_moment_mu_B": 0, "new_bonds_angstrom": {"Al176–O236": 1.92, "Al176–N276": 1.71, "O218–Al261": 1.81, "Al231–O256": 2.1, "Si269–N276": 1.62}, "broken_bonds_angstrom": {"Al174–O211": 3.02, "Al176–O218": 3.12, "O250–Al261": 3.12}}, {"eV_higher": 0.47, "net_spin_moment_mu_B": 0, "new_bonds_angstrom": {"Al176–O204": 1.94, "Al176–O236": 1.88, "Al176–N276": 1.72, "O218–Al261": 1.79, "Al231–O256": 2.08, "Si269–N276": 1.62}, "broken_bonds_angstrom": {"Al174–O211": 3.02, "Al176–O218": 3.61, "Al176–O241": 2.63, "O250–Al261": 3.12}}, {"eV_higher": 0.56, "net_spin_moment_mu_B": 0, "new_bonds_angstrom": {"Al176–N276": 1.7, "Si269–N276": 1.6}, "broken_bonds_angstrom": {"O239–Si269": 2.56}}]}}], "to_add_to_HSE06's_formation_energies_eV": {"with N from GaN that is in equilibrium with the element Ga": 1.12}, "charges_tried_and_not_held": {"HSE06": {"+5": "a hole lay in the stack's own filled states, wholly or in part"}, "r²SCAN": {"+5": "a hole lay in the stack's own filled states, wholly or in part"}}, "agreement_of_the_functionals": {"formation_energies_of_one_sign": "5 of 5"}, "run_times": ["r²SCAN relaxation in our DFT code (275 atoms): 123 s on 16 vCPUs (AMD EPYC).", "search of the defect's forms with the learned potential PET-MAD, 2 runs (275 atoms): 268 to 438 s each on 16 vCPUs (AMD EPYC, Intel Xeon).", "r²SCAN single point with a search for lower states in our DFT code (275 atoms): 134 s on 16 vCPUs (AMD EPYC).", "r²SCAN rough single points on the proposed forms in our DFT code, 5 runs (275 atoms): 42 to 207 s each on 16 vCPUs (AMD EPYC 9755, Intel Xeon 6975P-C).", "r²SCAN relaxation in our DFT code, 27 runs (275 atoms): 11 to 41 s each on one H100.", "relaxations with a learned potential, and not DFT, 8 runs (275 atoms): 7 to 13 s each on one shared H100.", "r²SCAN single point with a search for lower states in our DFT code, 5 runs (275 atoms): 13 to 26 s each on one H100.", "HSE06 relaxation in our DFT code (275 atoms): 426 s on 16 vCPUs (AMD EPYC).", "HSE06 single point with a search for lower states in our DFT code (275 atoms): 43 s on one H200.", "HSE06 relaxation in our DFT code, 15 runs (275 to 550 atoms): 17 to 109 s each on one H100.", "HSE06 single point with a search for lower states in our DFT code, 9 runs (275 atoms): 39 to 294 s each on one H100.", "HISS single point with a search for lower states in our DFT code, 6 runs (275 atoms): 57 to 76 s each on one H100.", "TASK single point with a search for lower states in our DFT code, 5 runs (275 atoms): 16 to 19 s each on one H100.", "TASK single point with a search for lower states in our DFT code (275 atoms): 131 s on 16 vCPUs (AMD EPYC).", "HSE06 relaxation in our DFT code (550 atoms): 34 s on one H200."]}